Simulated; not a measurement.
{"series": "Reduction of As(V) with 1 × L, at a net charge of −1, to As(III), with a proton for each electron", "what_changes": "the ligand L", "about": "These values are gathered from the members' own records, and the series may have further members that aren't given here. A pair of members is compared in the methods that have both. The methods disagree on it if two put it in opposite orders, each by more than any stated margin, and it's otherwise too close to tell if one is within that margin. Signs are counted likewise. A percentage is null where the mean size is within the margin. Agreement between methods doesn't show that they're right.", "quantities": [{"quantity": "standard potential against the hydrogen electrode, in V, with 12 outer waters", "methods_and_checks": ["Single points in def2-TZVPD and SMD water, with any CCSD(T) in a local approximation (DLPNO) and near its basis limit, on B3LYP-D4's structures and vibrations of the lowest forms that a learned potential proposed, at 25 °C. Any CCSD(T) has ωB97M-V's outer waters. All methods share their arrangements, which scatter by about 6 kJ/mol a solute, so small differences between members may be chance. Against 76 potentials that were measured, or follow from measured constants, ωB97M-V's values with 12 outer waters were 0.20 V off on average (34% of their mean size), with a mean error of +0.12. The other methods' average misses were: PBE0-D3(BJ) 0.19, r²SCAN-D4 0.31, CCSD(T) 0.08 (on 12). Between like-charged cases that differ only in the ion or the ligand, the 104 changes were off by 35% of their measured mean size, and 96% of the 83 of 0.2 V or more had the right sign. Within one oxidation state, the 46 changes were off by 14% of their measured mean size, and 100% of the 35 of 0.2 V or more had the right sign. The check of ωB97M-V, whose marks were 0.3 V, 50% and 85%, was passed."], "members": [{"member": "catecholate", "note": "[As(C₆H₄O₂)(OH)₄]⁻ + 2 H⁺ + 2 e⁻ ⇌ [AsO(C₆H₄O₂)]⁻ + 3 H₂O.", "ωB97M-V": 0.42, "PBE0-D3(BJ)": 0.49, "r²SCAN-D4": 0.32, "CCSD(T)": 0.67}, {"member": "oxalate", "note": "[As(C₂O₄)(OH)₄]⁻ + 2 H⁺ + 2 e⁻ ⇌ [As(C₂O₄)(OH)₂]⁻ + 2 H₂O.", "ωB97M-V": 0.5, "PBE0-D3(BJ)": 0.55, "r²SCAN-D4": 0.41, "CCSD(T)": 0.66}, {"member": "phosphate", "note": "[As(HPO₄)(OH)₄]⁻ + 2 H⁺ + 2 e⁻ ⇌ [As(HPO₄)(OH)₂]⁻ + 2 H₂O.", "ωB97M-V": 0.62, "PBE0-D3(BJ)": 0.64, "r²SCAN-D4": 0.54, "CCSD(T)": 0.74}], "agreement": {"margin": 0.05, "all methods": {"on_each_member's_sign": {"agree": 3, "disagree": 0}, "on_each_pair's_order": {"agree": 2, "disagree": 0, "too_close_to_tell": 1}}, "PBE0-D3(BJ) against ωB97M-V": {"on_each_member's_sign": {"agree": 3, "disagree": 0}, "on_each_pair's_order": {"agree": 3, "disagree": 0}, "mean_difference": 0.0467, "mean_absolute_difference_as_percent_of_the_mean_size": 9.1, "mean_absolute_difference_in_changes_between_members_as_percent_of_their_mean_size": 25.0}, "r²SCAN-D4 against ωB97M-V": {"on_each_member's_sign": {"agree": 3, "disagree": 0}, "on_each_pair's_order": {"agree": 3, "disagree": 0}, "mean_difference": -0.09, "mean_absolute_difference_as_percent_of_the_mean_size": 17.5, "mean_absolute_difference_in_changes_between_members_as_percent_of_their_mean_size": 10.0}, "CCSD(T) against ωB97M-V": {"on_each_member's_sign": {"agree": 3, "disagree": 0}, "on_each_pair's_order": {"agree": 2, "disagree": 0, "too_close_to_tell": 1}, "mean_difference": 0.177, "mean_absolute_difference_as_percent_of_the_mean_size": 34.4, "mean_absolute_difference_in_changes_between_members_as_percent_of_their_mean_size": 65.0}}}, {"quantity": "standard potential against the hydrogen electrode, in V, with no outer waters", "methods_and_checks": ["Single points in def2-TZVPD and SMD water, with any CCSD(T) in a local approximation (DLPNO) and near its basis limit, on B3LYP-D4's structures and vibrations of the lowest forms that a learned potential proposed, at 25 °C. Each species' form was chosen by ωB97M-V, allowing for outer waters, and so needn't be its lowest without them, or in another method. Against 76 potentials that were measured, or follow from measured constants, ωB97M-V's values with no outer waters were 0.47 V off on average (83% of their mean size), with a mean error of +0.43. The other methods' average misses were: PBE0-D3(BJ) 0.36, r²SCAN-D4 0.27, LC-ωPBE-D3(BJ) 0.44, CCSD(T) 0.29 (on 12). Between like-charged cases that differ only in the ion or the ligand, the 104 changes were off by 29% of their measured mean size, and 99% of the 83 of 0.2 V or more had the right sign. Within one oxidation state, the 46 changes were off by 18% of their measured mean size, and 100% of the 35 of 0.2 V or more had the right sign. The check of ωB97M-V, whose marks were 0.3 V, 50% and 85%, was missed."], "members": [{"member": "catecholate", "note": "[As(C₆H₄O₂)(OH)₄]⁻ + 2 H⁺ + 2 e⁻ ⇌ [AsO(C₆H₄O₂)]⁻ + 3 H₂O.", "ωB97M-V": 0.48, "PBE0-D3(BJ)": 0.48, "r²SCAN-D4": 0.34, "LC-ωPBE-D3(BJ)": 0.41, "CCSD(T)": 0.72}, {"member": "oxalate", "note": "[As(C₂O₄)(OH)₄]⁻ + 2 H⁺ + 2 e⁻ ⇌ [As(C₂O₄)(OH)₂]⁻ + 2 H₂O.", "ωB97M-V": 0.54, "PBE0-D3(BJ)": 0.53, "r²SCAN-D4": 0.39, "LC-ωPBE-D3(BJ)": 0.45, "CCSD(T)": 0.7}, {"member": "phosphate", "note": "[As(HPO₄)(OH)₄]⁻ + 2 H⁺ + 2 e⁻ ⇌ [As(HPO₄)(OH)₂]⁻ + 2 H₂O.", "ωB97M-V": 0.7, "PBE0-D3(BJ)": 0.66, "r²SCAN-D4": 0.55, "LC-ωPBE-D3(BJ)": 0.61, "CCSD(T)": 0.82}], "agreement": {"margin": 0.05, "all methods": {"on_each_member's_sign": {"agree": 3, "disagree": 0}, "on_each_pair's_order": {"agree": 2, "disagree": 0, "too_close_to_tell": 1}}, "PBE0-D3(BJ) against ωB97M-V": {"on_each_member's_sign": {"agree": 3, "disagree": 0}, "on_each_pair's_order": {"agree": 2, "disagree": 0, "too_close_to_tell": 1}, "mean_difference": -0.0167, "mean_absolute_difference_as_percent_of_the_mean_size": 2.9, "mean_absolute_difference_in_changes_between_members_as_percent_of_their_mean_size": 18.2}, "r²SCAN-D4 against ωB97M-V": {"on_each_member's_sign": {"agree": 3, "disagree": 0}, "on_each_pair's_order": {"agree": 2, "disagree": 0, "too_close_to_tell": 1}, "mean_difference": -0.147, "mean_absolute_difference_as_percent_of_the_mean_size": 25.6, "mean_absolute_difference_in_changes_between_members_as_percent_of_their_mean_size": 4.5}, "LC-ωPBE-D3(BJ) against ωB97M-V": {"on_each_member's_sign": {"agree": 3, "disagree": 0}, "on_each_pair's_order": {"agree": 2, "disagree": 0, "too_close_to_tell": 1}, "mean_difference": -0.0833, "mean_absolute_difference_as_percent_of_the_mean_size": 14.5, "mean_absolute_difference_in_changes_between_members_as_percent_of_their_mean_size": 9.1}, "CCSD(T) against ωB97M-V": {"on_each_member's_sign": {"agree": 3, "disagree": 0}, "on_each_pair's_order": {"agree": 2, "disagree": 0, "too_close_to_tell": 1}, "mean_difference": 0.173, "mean_absolute_difference_as_percent_of_the_mean_size": 30.2, "mean_absolute_difference_in_changes_between_members_as_percent_of_their_mean_size": 54.5}}}]}